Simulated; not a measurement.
{"series": "Sb on Al's site in AlAs, at each charge, as a scatterer of heat", "what_changes": "the charge", "about": "These values are gathered from the members' own records, and the series may have further members that aren't given here. A pair of members is compared in the methods that have both. The methods disagree on it if two put it in opposite orders, each by more than any stated margin, and it's otherwise too close to tell if one is within that margin. Signs are counted likewise. A percentage is null where the mean size is within the margin. Agreement between methods doesn't show that they're right.", "quantities": [{"quantity": "the thermal resistivity that 1e20 defects per cm³ add at 300 K, in m K/kW", "methods_and_checks": ["Each value is from VASP's force constants in that method, our T-matrix for one defect, and phono3py's Boltzmann equation, with our own sum over the three lowest branches. HSE06 and PBEsol take part of their force constants from r²SCAN, so the three aren't independent. Scattering by free carriers is left out, and for dopants that give them the measured added resistivity is typically four times r²SCAN's. For other impurities r²SCAN's is typically off by a factor of 1.6, either way. Both missed our pass mark of 1.5. Defects nearly always lower the conductivity, so the tally of signs says little here."], "members": [{"member": "a charge of +2", "r²SCAN": 18.6, "HSE06": 17.8, "PBEsol": 19.5}, {"member": "a charge of 0", "note": "It's rough in HSE06, for a reason that its own record gives.", "r²SCAN": 33.7, "HSE06": 35.7, "PBEsol": 34.9}], "agreement": {"all methods": {"on_each_member's_sign": {"agree": 2, "disagree": 0}, "on_each_pair's_order": {"agree": 1, "disagree": 0}}, "HSE06 against r²SCAN": {"on_each_member's_sign": {"agree": 2, "disagree": 0}, "on_each_pair's_order": {"agree": 1, "disagree": 0}, "mean_difference": 0.6, "mean_absolute_difference_as_percent_of_the_mean_size": 5.4, "mean_absolute_difference_in_changes_between_members_as_percent_of_their_mean_size": 18.5}, "PBEsol against r²SCAN": {"on_each_member's_sign": {"agree": 2, "disagree": 0}, "on_each_pair's_order": {"agree": 1, "disagree": 0}, "mean_difference": 1.05, "mean_absolute_difference_as_percent_of_the_mean_size": 4.0, "mean_absolute_difference_in_changes_between_members_as_percent_of_their_mean_size": 2.0}}}, {"quantity": "the fall in the conductivity, as a mean over directions, at 300 K with 1e20 defects per cm³, in per cent", "methods_and_checks": ["Each value is from VASP's force constants in that method, our T-matrix for one defect, and phono3py's Boltzmann equation, with our own sum over the three lowest branches. HSE06 and PBEsol take part of their force constants from r²SCAN, so the three aren't independent. Scattering by free carriers is left out, and for dopants that give them the measured added resistivity is typically four times r²SCAN's. For other impurities r²SCAN's is typically off by a factor of 1.6, either way. Both missed our pass mark of 1.5. Defects nearly always lower the conductivity, so the tally of signs says little here."], "members": [{"member": "a charge of +2", "r²SCAN": 65.0, "HSE06": 64.0, "PBEsol": 57.9}, {"member": "a charge of 0", "note": "It's rough in HSE06, for a reason that its own record gives.", "r²SCAN": 77.1, "HSE06": 78.1, "PBEsol": 71.1}], "agreement": {"margin": 1.0, "all methods": {"on_each_member's_sign": {"agree": 2, "disagree": 0}, "on_each_pair's_order": {"agree": 1, "disagree": 0}}, "HSE06 against r²SCAN": {"on_each_member's_sign": {"agree": 2, "disagree": 0}, "on_each_pair's_order": {"agree": 1, "disagree": 0}, "mean_difference": 0.0, "mean_absolute_difference_as_percent_of_the_mean_size": 1.4, "mean_absolute_difference_in_changes_between_members_as_percent_of_their_mean_size": 16.5}, "PBEsol against r²SCAN": {"on_each_member's_sign": {"agree": 2, "disagree": 0}, "on_each_pair's_order": {"agree": 1, "disagree": 0}, "mean_difference": -6.55, "mean_absolute_difference_as_percent_of_the_mean_size": 9.2, "mean_absolute_difference_in_changes_between_members_as_percent_of_their_mean_size": 9.1}}}, {"quantity": "the guest's mean stiffness against being moved alone, as a change in per cent from that of the atom that it replaces", "methods_and_checks": ["Each value is from VASP's force constants in that method, our T-matrix for one defect, and phono3py's Boltzmann equation, with our own sum over the three lowest branches. HSE06 and PBEsol take part of their force constants from r²SCAN, so the three aren't independent. Scattering by free carriers is left out, and for dopants that give them the measured added resistivity is typically four times r²SCAN's. For other impurities r²SCAN's is typically off by a factor of 1.6, either way. Both missed our pass mark of 1.5."], "members": [{"member": "a charge of +2", "r²SCAN": 15.0, "HSE06": 21.0, "PBEsol": 13.0}, {"member": "a charge of 0", "note": "It's rough in HSE06, for a reason that its own record gives.", "r²SCAN": -18.0, "HSE06": -15.0, "PBEsol": -16.0}], "agreement": {"margin": 2.0, "all methods": {"on_each_member's_sign": {"agree": 2, "disagree": 0}, "on_each_pair's_order": {"agree": 1, "disagree": 0}}, "HSE06 against r²SCAN": {"on_each_member's_sign": {"agree": 2, "disagree": 0}, "on_each_pair's_order": {"agree": 1, "disagree": 0}, "mean_difference": 4.5, "mean_absolute_difference_as_percent_of_the_mean_size": 27.3, "mean_absolute_difference_in_changes_between_members_as_percent_of_their_mean_size": 9.1}, "PBEsol against r²SCAN": {"on_each_member's_sign": {"agree": 2, "disagree": 0}, "on_each_pair's_order": {"agree": 1, "disagree": 0}, "mean_difference": 0.0, "mean_absolute_difference_as_percent_of_the_mean_size": 12.1, "mean_absolute_difference_in_changes_between_members_as_percent_of_their_mean_size": 12.1}}}]}